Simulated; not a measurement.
{"formula": "SrYOsO6", "space_group": "P-31c", "property": "relaxed structure and formation energy", "method": {"name": "r²SCAN", "program": "dft", "known_error": "On oxides and halides in our tests, it missed measured formation enthalpies by 0.07 eV per atom and volumes by 1% on average. Its competing phases and elements may have used any of our builds. Put on one zero, their energies agreed within 0.13 meV per atom in nine of ten, but about one magnetic run in fifty ended in another state."}, "notes": ["A learned potential took the relaxation's first steps, and DFT finished it. No distortion of lower symmetry was looked for, except any that an order of spins or orbitals brings, so the crystal may be unstable against one.", "The values with spin–orbit coupling rest on a further run, with no atom moved and the spins started along c. All the others leave it out.", "The hull is built from a list of measured and predicted phases of these elements, in the same method. Most of those were relaxed by a learned potential and then loosely by DFT, which in a few left the potential's cell as it was.", "In our tests the cohesive energies of 22 transition metals missed by 0.4 eV per atom on average, and a compound carries its elements' errors in proportion.", "The states at the Fermi level are averaged over about 0.1 eV.", "The formation energy is relative to fcc Sr (ferromagnetic in r²SCAN, unlike the real metal; the moments lower that metal by about 8 meV per Sr atom), hcp Y (ferromagnetic in r²SCAN, unlike the real metal; the moments lower that metal by about 40 meV per Y atom), hcp Os and O₂ molecules.", "Our list of phases has no other structure of this formula, so none was compared.", "Without a U, r²SCAN can turn an insulating oxide or halide with moments into a metal.", "The magnetic orders were compared without spin–orbit coupling, which is strong on Os, and can change which is lowest.", "r²SCAN can give a metal moments that are too large, or that the real one lacks, and can choose the wrong order."], "caution": "Some of these results are doubtful; see the notes after them.", "values": {"formation_energy_eV_per_atom": -2.322, "energy_above_hull_meV_per_atom": 68, "cohesive_energy_eV_per_atom": 5.78, "band_gap_eV": 0.0, "states_at_fermi_level_per_eV_per_atom": 0.43, "unenhanced_sommerfeld_coefficient_mJ_per_K2_per_mol_of_atoms": 1.01, "density_g_per_cm3": 5.67, "volume_Å3_per_atom": 15.07, "magnetic_order": "ferromagnetic", "kind_of_order_is_decided_in_this_method": true, "net_moment_μB_per_formula_unit": 1.0, "formation_energy_with_spin_orbit_eV_per_atom": -2.328, "band_gap_with_spin_orbit_eV": 0.0, "states_at_fermi_level_with_spin_orbit_per_eV_per_atom": 0.41, "dimensions_of_bonding": 3, "is_polar": false, "nearest_neighbours_Å": {"Os–O": 1.88, "Y–O": 2.24, "Sr–O": 2.53}, "neighbours": {"Sr": "6 O at 2.53 Å [SrO₆ octahedron]", "Y": "6 O at 2.24 Å [YO₆ octahedron, angles 71 to 99°]", "Os": "6 O at 1.88 Å [OsO₆ octahedron]", "O": "1 Os at 1.88 Å, 1 Y at 2.24 Å and 1 Sr at 2.53 Å"}, "shortest_distances_of_other_pairs_Å": {"Y–Os": 3.2}, "lowest_mixture_of_other_formulas": [{"formula": "SrOsO5", "space_group": "Pbcm", "share_of_atoms": 0.415, "formation_energy_eV_per_atom": -1.712, "structure_is_from": "our own calculations"}, {"formula": "Y6OsO12", "space_group": "R-3", "share_of_atoms": 0.281, "formation_energy_eV_per_atom": -3.332, "structure_is_from": "OQMD"}, {"formula": "Sr7Os4O19", "space_group": "C2/m", "share_of_atoms": 0.222, "formation_energy_eV_per_atom": -2.215, "structure_is_from": "OQMD"}, {"formula": "Y3OsO7", "space_group": "C222_1", "share_of_atoms": 0.082, "formation_energy_eV_per_atom": -3.063, "structure_is_from": "Alexandria"}], "energy_above_that_mixture_meV_per_atom": 68}, "structure": {"cell": {"a": 5.54, "c": 10.205}, "sites": [["Sr", "2b", 0, 0, 0], ["Y", "2c", "1/3", "2/3", 0.25], ["Os", "2d", "2/3", "1/3", 0.25], ["O", "12i", 0.0479, 0.3924, 0.6452]], "relaxed_in": "r²SCAN", "before_relaxation": {"source": "a calculated one from the Alexandria database", "space_group": "P-31c", "cell": {"a": 5.59, "c": 10.37}, "sites": [["Sr", "2b", 0, 0, 0], ["Y", "2c", "1/3", "2/3", 0.25], ["Os", "2d", "2/3", "1/3", 0.25], ["O", "12i", 0.0466, 0.3905, 0.6454]]}}, "notes_on_the_results": {"notes": ["Through its 6 O, Sr shares corners with 6 Y and 6 Os. Through its 6 O, Y shares edges with 3 Os, and corners with 6 Sr. Through its 6 O, Os shares edges with 3 Y, and corners with 6 Sr.", "A distortion to a lower symmetry strains the crystal by up to 0.2% and shifts atoms by up to 0.01 Å, which is averaged out in the structure that is given."]}, "run_times": {"relaxation_and_ground_state": ["The learned potential PET-MAD, first guess at the structure, which DFT may not use (18 atoms): 18 s on 4 vCPUs (AMD EPYC).", "r²SCAN single point, 3 runs (18 atoms): from 19 s (48 k-points, spin-polarised) to 20 s (75 k-points, spin-polarised, light settings) on 4 vCPUs (Intel Xeon), summing to 58 s.", "r²SCAN single point, 19 runs (spin-polarised): from 6 s (18 atoms, 96 k-points, light settings) to 2.1 min (36 atoms, 168 k-points) on 16 vCPUs, summing to 11 min.", "r²SCAN relaxation, 5 runs (spin-polarised): from 29 s (18 atoms, 196 k-points, 5 steps) to 93 s (36 atoms, 72 k-points, 6 steps) on 16 vCPUs (Intel Xeon), summing to 4.9 min.", "r²SCAN single point with band energies, 2 runs (18 atoms, 336 k-points, spin-polarised): 34 s (bands at 10 k-points) and 92 s (bands at 222 k-points) on 16 vCPUs (Intel Xeon).", "r²SCAN single point with density of states (18 atoms, 75 k-points, 600-point k-mesh for the density of states, spin-polarised): 40 s on 16 vCPUs (Intel Xeon).", "r²SCAN+SOC single point with density of states (18 atoms, 75 k-points, 600-point k-mesh for the density of states): 1.8 min on 16 vCPUs (Intel Xeon).", "Together these used 5.5 vCPU-hours."]}}